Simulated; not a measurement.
{"film": "amorphous SiO₂ of low density", "guest": "Nb", "charge": "+1", "method": "Plane-wave PAW DFT in our DFT code, at Γ, in fixed periodic cells with one added atom of the guest. Many starts were proposed by a learned potential, and r²SCAN found every structure here, with a cutoff of 330 eV, coarse grids and a held total spin. Energies are single points at those structures, with a free spin and the program's search for lower electronic states, in r²SCAN, r²SCAN+rVV10 and PBEsol at 570 eV, and in HSE06 and DD-PBE0 at 510 eV. (The cutoffs are smooth, and the program's warnings quote their upper ends, 10% higher.) Another method may prefer another site, spin or path than r²SCAN's. DD-PBE0 is PBE0 with 1/ε∞ of exact exchange, here 0.51. A full shell with a wide gap was tested for a magnetic state only in r²SCAN. There is no spin–orbit coupling, and no thermal or zero-point term. A cell's highest filled and lowest empty Kohn–Sham levels are given where they lie at the guest, shifted for its images, which can put them outside the gap.", "cells": "The film is modelled by 5 periodic cells, with no surface, which were chosen from 12 for a low energy and a wide gap. Each was built from chosen groups, with no dangling bond, by Wooten, Winer and Weaire's bond switching on our own rough springs, at a chosen 1.8 g/cm³, so its chemistry is assumed, and a deposited film has more defects. The learned potential PET-MAD-S 1.6 then relaxed each, with or without a brief anneal, and kept whichever of 60 or more local disturbances lowered it, and r²SCAN+rVV10 relaxed it to zero stress. This record uses 2 of them.", "check_against_measurements": "This film and charge haven't been checked. In the method's main check, which it missed, singly charged ions' barriers in SiO₂ and As₂Se₃ were about a quarter too low. Six looser comparisons were from 56% too low to 31% too high, and four disputed or doubtful measurements were missed by factors of 2 to 9.", "known_errors": "Cells' barriers scatter by a median 21% of their mean. A missed chain leaves a barrier too high, and a missed site too low. Searched twice as hard from another seed, 11 barriers under 2.8 eV moved by a mean of 7% (37% at worst). Higher ones are usually too high: 11 moved by a mean of 12% (39% at worst), mostly downwards. The RPA, at r²SCAN's structures, differed from 113 full shells' barriers by a mean of 4%, and VASP's r²SCAN from 14 barriers by 1%. In cells four times as large, 9 barriers at charge +1 moved by a mean of 1.4%, and 3 other saddles weren't found again. Real films have rarer and deeper traps, and other defects, than a few small cells do.", "film_alone": {"atoms_in_a_cell": {"Si": 36, "O": 72}, "density_g_per_cm3": 1.97, "r²SCAN_permittivity_at_Γ_as_a_median_of_three_cells": {"static": 3.31, "optical": 1.98}, "gap_at_Γ_eV": {"r²SCAN": 6.48, "r²SCAN+rVV10": 6.36, "PBEsol": 5.73, "HSE06": 7.53, "DD-PBE0": 10.99}}, "definitions": "A cell's barrier is the highest top on the lowest chain of hops found that takes the guest from its lowest site to a site at least 10 Å away, and counts from the lowest site. The search, in r²SCAN, pulled the guest from the low sites in many directions, ran elastic bands between some of them, converged the saddles that mattered, and relaxed to both sides of each. The other methods were run only at the first site and r²SCAN's one or two highest tops, so they can miss their own highest. It's that atom's own barrier, with no field and no other defect. The charge is the whole cell's, and the barrier has no correction for its images. The film's strain energy is that of its atoms as they stand, with the guest taken away, over the untouched film. Its lasting change compares the last site with the first, each emptied and relaxed. Two of the film's atoms count as bonded up to 0.33 Å over their covalent radii's sum, unless both are Si, Ge, B or P and they share two or more N, O or C neighbours. A bond is listed as broken or made only if their distance also changes by over 0.5 Å, and a metal's contacts with metals, Si or Ge aren't listed.", "this_charge's_mean_energy_over_the_stablest_at_mid-gap_eV": {"r²SCAN": 0.0, "HSE06": 0.0}, "mean_barrier_eV": {"r²SCAN": 1.54, "r²SCAN+rVV10": 1.58, "PBEsol": 1.95, "HSE06": 1.5, "DD-PBE0": 1.34}, "methods_spread_percent_of_r²SCAN's": 40, "methods_agree_on_the_cells'_order": false, "rates": {"about": "log₁₀ of the rate a second of such a move, from each method's mean barrier, with an assumed prefactor of 10¹³ a second, no field, and the film and the charge unchanged. An error of 0.2 eV is 1.5 powers of ten at 400 °C.", "100 °C": {"r²SCAN": -7.8, "r²SCAN+rVV10": -8.3, "PBEsol": -13.3, "HSE06": -7.3, "DD-PBE0": -5.1, "r²SCAN's_slowest_and_fastest_cells": [-8.0, -7.6]}, "400 °C": {"r²SCAN": 1.5, "r²SCAN+rVV10": 1.2, "PBEsol": -1.6, "HSE06": 1.8, "DD-PBE0": 3.0, "r²SCAN's_slowest_and_fastest_cells": [1.4, 1.6]}}, "by_cell": {"cell 1": {"search": "6 paths that a learned potential proposed, 440 pulls (16 of them drawing together atoms of the film that had lost a bond) and 15 bands met 191 sites and 34 converged saddles, in 13,831 force calls, of which the last 3,769 gained little or nothing.", "barrier_eV": {"r²SCAN": 1.52, "r²SCAN+rVV10": 1.55, "PBEsol": 1.85, "HSE06": 1.55, "DD-PBE0": 1.68}, "r²SCAN": {"lowest_site": {"film's_bonds_changed": {"broken": {"Si–O": 1}}, "neighbours_Å": "O 1.88, O 2.17, O 2.20, O 2.23, O 2.44, O 2.49", "guest's_Bader_charge_e": 2.03, "cell's_moment_μB": 2.0, "guest's_Hirshfeld_moment_μB": 1.72, "highest_filled_level": {"over_the_film's_valence_edge_eV": 2.07, "share_on_the_guest": 0.68}, "lowest_empty_level": {"over_the_film's_valence_edge_eV": 4.15, "share_on_the_guest": 0.63}, "film's_strain_energy_eV": 8.9, "atoms_within_3.6_Å_of_the_guest_xyz": "O -1.01 1.58 -0.06; O -0.61 -1.91 0.82; O 0.85 -1.71 -1.10; O 1.70 -1.08 0.96; O 0.87 0.95 2.08; O -1.04 -0.46 -2.22; Si 1.02 -2.64 0.40; Si 0.02 -1.72 -2.48; Si 1.92 -0.30 2.36; Si -1.32 2.97 0.72; Si -2.12 -2.21 1.36; Si 1.27 2.55 2.07"}, "highest_top": {"distance_from_the_lowest_site_Å": 1.6, "film's_bonds_changed_since_then": {"broken": {"Si–O": 1}}, "neighbours_Å": "O 1.90, O 2.01, O 2.19, Si 2.49, O 2.71", "guest's_Bader_charge_e": 1.8, "cell's_moment_μB": 2.0, "guest's_Hirshfeld_moment_μB": 1.65, "highest_filled_level": {"over_the_film's_valence_edge_eV": 2.26, "share_on_the_guest": 0.71}, "lowest_empty_level": {"over_the_film's_valence_edge_eV": 3.33, "share_on_the_guest": 0.49}, "film's_strain_energy_eV": 9.86, "atoms_within_3.6_Å_of_the_guest_xyz": "O -0.33 1.68 -0.82; O 0.12 -1.95 -0.50; O -1.61 -1.07 1.03; Si 2.14 -0.55 -1.15; O 2.11 1.11 1.29; Si -1.32 -2.43 0.05; Si -0.33 3.19 -0.27; Si 3.33 0.02 1.22; Si -2.17 -1.12 2.60; O 3.53 -0.46 -0.34; O -2.33 -2.47 -1.19"}, "hops": [{"top_eV": 1.21, "neighbours_at_the_top_Å": "O 1.87, O 1.88, O 2.24, Si 2.63", "next_site_eV": 0.94, "neighbours_there_Å": "O 1.94, O 1.97, O 2.29, O 2.43, Si 2.48, O 2.60", "guest_moves_Å": 1.4, "film's_largest_move_Å": 2.4, "lesser_sites_passed": 2}, {"top_eV": 1.52, "neighbours_at_the_top_Å": "O 1.90, O 2.01, O 2.19, Si 2.49, O 2.71", "next_site_eV": 0.21, "neighbours_there_Å": "O 1.88, O 2.14, O 2.31, Si 2.54", "guest_moves_Å": 2.0, "film's_largest_move_Å": 1.6}, {"top_eV": 0.92, "top_is": "the highest point of a pull or a band, as no saddle converged", "neighbours_at_the_top_Å": "O 1.83, O 2.21, O 2.25, Si 2.40", "next_site_eV": 0.44, "neighbours_there_Å": "O 1.85, O 2.14, O 2.56, Si 2.65", "guest_moves_Å": 1.7, "film's_largest_move_Å": 1.0, "lesser_sites_passed": 1}, {"top_eV": 1.28, "neighbours_at_the_top_Å": "O 2.31, O 2.42, O 2.75", "next_site_eV": 0.68, "neighbours_there_Å": "O 2.28, O 2.29, O 2.34, O 2.50", "guest_moves_Å": 5.2, "film's_largest_move_Å": 1.2, "lesser_sites_passed": 4}, {"top_eV": 1.38, "neighbours_at_the_top_Å": "O 2.27, O 2.35, O 2.46, O 2.58, O 2.68", "next_site_eV": 0.61, "neighbours_there_Å": "O 2.23, O 2.27, O 2.32", "guest_moves_Å": 2.9, "film's_largest_move_Å": 0.3, "lesser_sites_passed": 3}, {"top_eV": 1.19, "top_is": "the highest point of a pull or a band, as no saddle converged", "neighbours_at_the_top_Å": "O 2.23, O 2.46, O 2.61, O 2.65, O 2.66", "next_site_eV": 1.02, "neighbours_there_Å": "O 2.29, O 2.33, O 2.48", "guest_moves_Å": 2.1, "film's_largest_move_Å": 0.4}], "film's_bonds_changed_at_the_end": {"made": {"Si–O": 1}}, "lasting_change_in_the_film_eV": 0.0}}, "cell 2": {"search": "339 pulls and 11 bands met 146 sites and 19 converged saddles, in 9,207 force calls, of which the last 4,188 gained little or nothing.", "barrier_eV": {"r²SCAN": 1.55, "r²SCAN+rVV10": 1.62, "PBEsol": 2.05, "HSE06": 1.45, "DD-PBE0": 1.01}, "r²SCAN": {"lowest_site": {"film's_bonds_changed": {"broken": {"Si–O": 1}}, "neighbours_Å": "O 1.91, O 2.23, O 2.33, Si 2.48", "guest's_Bader_charge_e": 1.52, "cell's_moment_μB": 2.0, "guest's_Hirshfeld_moment_μB": 1.65, "highest_filled_level": {"over_the_film's_valence_edge_eV": 2.17, "share_on_the_guest": 0.7}, "lowest_empty_level": {"over_the_film's_valence_edge_eV": 3.7, "share_on_the_guest": 0.7}, "film's_strain_energy_eV": 5.53, "atoms_within_3.6_Å_of_the_guest_xyz": "O -0.45 -0.45 -1.80; O 0.48 -1.97 0.93; O 0.89 1.84 1.12; Si 2.44 -0.23 -0.41; Si -0.61 -2.32 2.17; O 3.12 0.33 0.98; O -2.03 -2.19 1.44; O 2.78 -1.83 -0.42; Si 0.18 -1.12 -3.17; Si 1.76 -2.88 0.28; Si 2.58 1.76 1.44; O -0.42 -1.15 3.26; O 3.06 0.60 -1.64; O -2.64 2.33 0.30; Si 0.16 3.37 1.13"}, "highest_top": {"distance_from_the_lowest_site_Å": 6.1, "film's_bonds_changed_since_then": {"made": {"Si–O": 1}}, "neighbours_Å": "O 2.29, O 2.47, O 2.54, O 2.73", "guest's_Bader_charge_e": 0.94, "cell's_moment_μB": 4.0, "guest's_Hirshfeld_moment_μB": 3.5, "highest_filled_level": {"over_the_film's_valence_edge_eV": 3.15, "share_on_the_guest": 0.8}, "lowest_empty_level": {"over_the_film's_valence_edge_eV": 4.09, "share_on_the_guest": 0.71}, "film's_strain_energy_eV": 0.53, "atoms_within_3.6_Å_of_the_guest_xyz": "O 0.33 0.08 -2.26; O 2.36 -0.68 0.24; O -1.48 -1.61 -1.29; O 2.02 1.84 0.03; Si -1.11 -0.66 -2.58; Si 3.00 0.65 -0.52; Si 1.79 -0.30 -2.98; Si 2.64 -1.98 1.24"}, "hops": [{"top_eV": 1.38, "neighbours_at_the_top_Å": "O 2.34, O 2.56, O 2.58, O 2.62, O 2.72", "next_site_eV": 0.76, "neighbours_there_Å": "O 2.32, O 2.40, O 2.42, O 2.46, O 2.76, O 2.87", "guest_moves_Å": 1.7, "film's_largest_move_Å": 1.8, "lesser_sites_passed": 1}, {"top_eV": 1.18, "top_is": "the highest point of a pull or a band, as no saddle converged", "neighbours_at_the_top_Å": "O 2.25, O 2.41, O 2.42, O 2.44", "next_site_eV": 0.54, "neighbours_there_Å": "O 2.29, O 2.29, O 2.40, O 2.47", "guest_moves_Å": 0.7, "film's_largest_move_Å": 0.5}, {"top_eV": 0.9, "top_is": "the highest point of a pull or a band, as no saddle converged", "neighbours_at_the_top_Å": "O 2.32, O 2.35, O 2.40, O 2.44, O 2.83", "next_site_eV": 1.36, "neighbours_there_Å": "O 2.21, O 2.28, O 2.32, O 2.41, Si 2.48, O 2.60", "guest_moves_Å": 1.1, "film's_largest_move_Å": 0.7}, {"top_eV": 1.55, "neighbours_at_the_top_Å": "O 2.29, O 2.47, O 2.54, O 2.73", "next_site_eV": 0.8, "neighbours_there_Å": "O 2.33, O 2.38, O 2.54", "guest_moves_Å": 5.9, "film's_largest_move_Å": 0.5, "lesser_sites_passed": 4}, {"top_eV": 1.28, "neighbours_at_the_top_Å": "O 2.31, O 2.81", "next_site_eV": 0.89, "neighbours_there_Å": "O 2.35, O 2.45, O 2.55, O 2.88", "guest_moves_Å": 2.1, "film's_largest_move_Å": 0.3}, {"top_eV": 1.5, "neighbours_at_the_top_Å": "O 2.40, O 2.43, O 2.58, O 2.66", "next_site_eV": 0.71, "neighbours_there_Å": "O 2.33, O 2.34, O 2.36, O 2.38", "guest_moves_Å": 3.6, "film's_largest_move_Å": 0.3, "lesser_sites_passed": 1}], "film's_bonds_changed_at_the_end": {"made": {"Si–O": 1}}, "lasting_change_in_the_film_eV": 0.0}}}, "doubts": ["Some of these results are doubtful; see the notes after them."], "notes_on_the_results": {"doubts": ["In cell 1 the single points put the barrier far from the search's own, so an electronic state probably differs.", "At the highest top in cell 2, the state in r²SCAN, r²SCAN+rVV10, PBEsol, HSE06 and DD-PBE0 has a moment of about 4 μB, but the structure was found with 2.", "In cell 2 the single points put the barrier far from the search's own, so an electronic state probably differs."]}, "run_times": ["further relaxations at one charge, in r²SCAN at the searches' cutoff, in our DFT code, 2 runs (109 atoms): 157 to 180 s each on one H100.", "a stretch of the search for hops, in r²SCAN at the searches' cutoff, in our DFT code, 3 runs (109 atoms): 1,132 to 3,414 s each on one H100.", "searches for saddles and their ends with a learned potential, and not DFT, 2 runs (109 atoms): 518 to 565 s each on one shared H100.", "saddles from proposed paths, in r²SCAN at the searches' cutoff, in our DFT code (109 atoms): 348 s on one H100.", "single points in r²SCAN, with the search for lower states, in our DFT code, 6 runs (108 to 109 atoms): 285 to 1,196 s each on 8 vCPUs (AMD EPYC 9755).", "single points in r²SCAN, then r²SCAN+rVV10, then PBEsol, with the search for lower states, in our DFT code, 6 runs (109 atoms): 315 to 522 s each on 8 vCPUs (AMD EPYC 9755).", "single points in HSE06, then DD-PBE0, with the search for lower states, in our DFT code, 6 runs (109 atoms): 46 to 57 s each on one H100.", "relaxations of the film with the guest taken out, in r²SCAN at the searches' cutoff, in our DFT code, 2 runs (108 atoms): 262 to 292 s each on 4 vCPUs (AMD EPYC 9755).", "bands that could complete a lower chain, in r²SCAN at the searches' cutoff, in our DFT code (109 atoms): 253 s on one H100."]}